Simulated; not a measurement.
{"series": "The residual resistivity of amorphous W–Si–C with about 10 at.% C", "what_changes": "the share of Si, in place of W", "about": "These values are gathered from the members' own records, and the series may have further members that aren't given here. A pair of members is compared in the methods that have both. The methods disagree on it if two put it in opposite orders, each by more than any stated margin, and it's otherwise too close to tell if one is within that margin. Signs are counted likewise. A percentage is null where the mean size is within the margin. Agreement between methods doesn't show that they're right.", "quantities": [{"quantity": "the residual resistivity, in µΩ·cm", "methods_and_checks": ["The Kubo–Greenwood formula on plane-wave DFT in VASP, with our own extrapolation from an added scattering rate η to none, in three glasses of about 140 atoms that a learned potential quenched, with their atoms at rest after relaxations by a learned potential and then PBEsol. The cells' scatter leaves a value unsure by several per cent or more, in all the methods alike, so close members' order is unsure. We haven't tested the size of the glass's cell, or the speed of its quench. This method missed its lab check on glasses. r²SCAN (or PBEsol, for one with moments) was off by a factor of 1.5 on average, where our limit for passing is 1.35, against the measured resistivities of 14 amorphous alloys of transition metals with Si, Al or N. It was too low for 12 of them, and sevenfold too low for the richest in Si. It also put two of Ti with Si in the wrong order, among three pairs that differ only in composition. All were of two elements, only one had N, and none had Cu, Ru, Rh, Ir, B, C, O or two transition metals."], "members": [{"member": "17.9 at.% Si", "r²SCAN": 163.0, "PBEsol": 155.0, "LDA": 153.0}, {"member": "35.7 at.% Si", "r²SCAN": 206.0, "PBEsol": 196.0, "LDA": 194.0}, {"member": "54.3 at.% Si", "note": "In our lab check, glasses with 65% of Si or more came out too low, by up to sevenfold.", "r²SCAN": 257.0, "PBEsol": 241.0, "LDA": 240.0}], "agreement": {"margin": 10.0, "all methods": {"on_each_member's_sign": {"agree": 3, "disagree": 0}, "on_each_pair's_order": {"agree": 3, "disagree": 0}}, "PBEsol against r²SCAN": {"on_each_member's_sign": {"agree": 3, "disagree": 0}, "on_each_pair's_order": {"agree": 3, "disagree": 0}, "mean_difference": -11.3, "mean_absolute_difference_as_percent_of_the_mean_size": 5.4, "mean_absolute_difference_in_changes_between_members_as_percent_of_their_mean_size": 8.5}, "LDA against r²SCAN": {"on_each_member's_sign": {"agree": 3, "disagree": 0}, "on_each_pair's_order": {"agree": 3, "disagree": 0}, "mean_difference": -13.0, "mean_absolute_difference_as_percent_of_the_mean_size": 6.2, "mean_absolute_difference_in_changes_between_members_as_percent_of_their_mean_size": 7.4}}}]}